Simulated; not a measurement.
{"formula": "BaGaAlTe4", "space_group": "P4/nbm", "property": "point defect", "of": {"defect": "V on Ga's site"}, "method": {"name": "r²SCAN+rVV10 supercell at one k-point, searched from several starting structures in PBEsol, corrected for its size, and set against HSE06's band edges", "program": "VASP 6.6.1, with our DFT code for the band edges and the permittivity, and pydefect 0.10.1 for the correction", "known_error": "Twenty-nine levels of Ti to Cu, nearly all in tetrahedral semiconductors, were 0.2 eV from measured ones on average, but both in gaps of over 3.5 eV were 0.8 too high; formation energies were 0.5 eV off for Schottky and Frenkel pairs, nearly all in halides, and a like calculation of neutral oxygen vacancies was 0.8 eV off."}, "notes": ["Charges from +2 to −2 were calculated, in a supercell of 56 atoms whose images lie 13.4 Å apart. There, at one mean-value k-point, away from Γ, VASP relaxed 24 defect structures with PBEsol, and then, with r²SCAN+rVV10, the best at each charge that the defect held. A relaxation stops, often at its first step in the second functional, once it is predicted to gain under 4 meV more in the first or 8 meV in the second, and that gain is counted. One that runs out of steps may have up to 50 meV left. The size correction (after Kumagai and Oba) uses a static permittivity of 9.3 to 11.8 by axis.", "Where V has a partly filled d or f shell, its levels are less sure, since r²SCAN misplaces such a shell.", "Only the nearest neighbours are listed, so longer bonds may be left out.", "The remaining notes are on the crystal's structure and ground state.", "The gap in r²SCAN+rVV10 is typically 20 to 30% too narrow, by our tests.", "With spin–orbit coupling a gap in r²SCAN+rVV10 is usually too narrow, so it needn't be nearer the real one than the gap without."], "values": {"host_band_gap_eV": 1.67, "stable_charges": [1, 0], "transition_levels": [{"charges": "+1/0", "above_valence_band_eV": 0.35, "below_conduction_band_eV": 1.31}], "formation_energy_with_fermi_level_at_valence_band_top_eV": {"+2": 0.72, "+1": 0.38, "0": 0.74, "-1": 2.46}, "formation_energy_with_fermi_level_in_mid_gap_eV": 0.74, "growth_for_these_energies": {"favours_the_defect": "most", "chemical_potentials_from_elements_at_0_K_eV": {"V": -0.89, "Ga": -0.59}, "in_equilibrium_with": ["solid BaAl₂Te₄ from the Materials Project", "solid BaTe from the Materials Project", "solid V₃Te₄ from the Materials Project", "solid VTe₂ (structure by analogy)"]}, "unpaired_electrons": {"+1": 1, "0": 2}, "capture_of_a_carrier": {"charge_before": 1, "captures": "electron", "zero_phonon_line_eV": 1.31, "relaxation_energy_eV": 0.22, "mean_phonon_energy_meV": 21, "huang_rhys_factor": 10.7, "classical_barrier_to_nonradiative_capture_eV": 1.33, "emission_peak_if_radiative_eV": 1.09, "emission_width_at_300_K_eV": 0.26}}, "structure": {"origin_choice": 2, "cell": {"a": 8.511, "c": 6.724}, "sites": [["Ba", "2a", 0.25, 0.25, 0], ["Ga", "2c", 0.75, 0.25, 0], ["Al", "2d", 0.75, 0.25, 0.5], ["Te", "8m", 0.0812, 0.9188, 0.2525]], "relaxed_in": "r²SCAN+rVV10", "starting_structure": "a calculated one, made by putting other elements into a structure from the Materials Project or the Crystallography Open Database and relaxing it with the learned potential PET-OMat"}, "ground_state": {"method": "r²SCAN+rVV10", "program": "our DFT code", "energy_above_hull_meV_per_atom": 0, "magnetic_order": "none"}, "notes_on_the_results": {"notes": ["Aligned by the mean electrostatic potential, HSE06's valence-band top lies 0.20 eV below r²SCAN+rVV10's, and its conduction-band bottom 0.17 eV above r²SCAN+rVV10's, whose gap is 1.29 eV with the supercell's settings. These values leave out spin–orbit coupling, which narrows the ground state's gap by 0.25 eV. Unless it is said below, a deep level stays put while those edges move, so its depth changes by that edge's shift.", "No negative state was found to be stable in the gap (though the crossing (0/−1) lies only 0.05 eV inside the conduction band).", "At a charge of +1, with one unpaired electron and 79% of the atoms' spin on one V, it has 4 Te at 2.59 Å, where Ga had 4 Te at 2.65 Å. At a charge of 0, with two unpaired electrons and 90% of the atoms' spin on one V, it has 4 Te at 2.67 Å, where Ga had 4 Te at 2.65 Å.", "At a charge of +1 the defect can capture an electron from the conduction-band bottom, which frees 1.31 eV. The atoms then move, by 2.6 amu^½ Å in mass-weighted distance, and give 0.22 eV to phonons, so the emission peaks at 1.09 eV. Of that relaxation, 0.09 eV is the correction for the cell's size, mostly for the ions' polarisation beyond it. The motion and its forces are only those within the cell. By the forces that set off that motion, the phonons' mean energy is 21 meV, and so the Huang–Rhys factor is 11. That makes the band 0.16 eV wide at half its height in the cold, and 0.26 eV at 300 K. The two states' parabolas cross 1.3 eV up, which is the classical barrier to capture without light. Any error in HSE06's gap passes into these energies. Stiff modes rule the phonons' mean energy, so the Huang–Rhys factor is a lower bound. This isn't the light of a transition within V's own d or f shells, which wasn't calculated. In our tests in GaN, this method's emission peaks were 0.15 to 0.9 eV too low."]}, "run_times": {"this_property": ["Our DFT code, r²SCAN single point, 2 runs (14 atoms): 13 s (24 k-points) and 21 s (72 k-points) on 4 vCPUs (AMD EPYC).", "Our DFT code, r²SCAN single point with band energies (14 atoms, 24 k-points, bands at 34 k-points): 16 s on 16 vCPUs (AMD EPYC).", "Our DFT code, r²SCAN single point with band energies, 2 runs (14 atoms, 24 k-points): 19 s (bands at 11 k-points) and 19 s (bands at 8 k-points) on 4 vCPUs (AMD EPYC).", "Our DFT code, HSE06 single point with band energies (14 atoms, 36 k-points, bands at 1 k-point): 3.0 min on 16 vCPUs (AMD EPYC).", "Our DFT code, r²SCAN single point with band energies (14 atoms, 54 k-points, bands at 4 k-points): 16 s on 4 vCPUs (AMD EPYC).", "Our DFT code, r²SCAN DFPT Γ-point phonons, permittivity and Born charges with their ground state (14 atoms, 54 k-points, further k-points of its own for the field's response): 78 s on 16 vCPUs (AMD EPYC).", "pydefect, finite-size charge corrections, 24 runs: 2 to 3 s each on 4 vCPUs, summing to 61 s.", "Its runs, timed or not, include those on the perfect crystal, and any on an element, but not those behind its hull of competing phases."]}}